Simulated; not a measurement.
{"formula": "FeNi2Rh", "space_group": "I4/mmm", "property": "relaxed structure and formation energy", "method": {"name": "r²SCAN", "program": "dft", "known_error": "On magnetic metals in our tests, it missed measured formation enthalpies by 0.08 eV per atom and volumes by 2% on average. Its competing phases and elements may have used any of our builds. Put on one zero, their energies agreed within 0.13 meV per atom in nine of ten, but about one magnetic run in fifty ended in another state."}, "notes": ["A learned potential took the relaxation's first steps, and DFT finished it. No distortion of lower symmetry was looked for, except any that an order of spins or orbitals brings, so the crystal may be unstable against one.", "The hull is built from a list of measured and predicted phases of these elements, in the same method. Most of those were relaxed by a learned potential and then loosely by DFT, which in a few left the potential's cell as it was.", "In our tests the cohesive energies of 22 transition metals missed by 0.4 eV per atom on average, and a compound carries its elements' errors in proportion.", "The states at the Fermi level are averaged over about 0.1 eV.", "The formation energy is relative to ferromagnetic bcc Fe, ferromagnetic fcc Ni and fcc Rh.", "r²SCAN puts the magnetic metals Cr, Fe and Co too low in energy beside many of their compounds, so one that has been made can seem unstable, most of all where that element is among its competing phases. In our tests, the formation energies of CoSb, Co₂P, Zr₂Co, HfCo₂, FeGe, FeSi and Cr₃Si lay about 0.1 to 0.2 eV per atom above measured ones, but those of Pt's alloys with Cr or Fe (CrPt₃, FePt, FePt₃ and Fe₃Pt) lay about as far below.", "The calculation leaves out spin–orbit coupling, which is strong on Rh, and can change or remove the moments, and with them the order and any gap.", "r²SCAN can give a metal moments that are too large, or that the real one lacks, and can choose the wrong order."], "values": {"formation_energy_eV_per_atom": -0.115, "energy_above_hull_meV_per_atom": 20, "cohesive_energy_eV_per_atom": 4.97, "band_gap_eV": 0.0, "states_at_fermi_level_per_eV_per_atom": 0.38, "unenhanced_sommerfeld_coefficient_mJ_per_K2_per_mol_of_atoms": 0.89, "density_g_per_cm3": 9.66, "volume_Å3_per_atom": 11.87, "magnetic_order": "ferromagnetic", "kind_of_order_is_decided_in_this_method": true, "net_moment_μB_per_formula_unit": 5.51, "dimensions_of_bonding": 3, "is_polar": false, "nearest_neighbours_Å": {"Fe–Rh": 2.55, "Ni–Ni": 2.55}, "neighbours": {"Fe": "4 Rh at 2.55 Å and 8 Ni at 2.57 Å [cuboctahedron]", "Ni": "4 Ni at 2.55 Å, 4 Fe at 2.57 Å and 4 Rh at 2.57 Å [cuboctahedron]", "Rh": "4 Fe at 2.55 Å and 8 Ni at 2.57 Å [cuboctahedron]"}, "shortest_distances_of_other_pairs_Å": {"Fe–Fe": 3.6, "Rh–Rh": 3.6}, "lowest_mixture_of_other_formulas": [{"formula": "Fe2Ni5Rh", "space_group": "Pbam", "share_of_atoms": 0.8, "formation_energy_eV_per_atom": -0.136, "structure_is_from": "Alexandria"}, {"formula": "FeRh7", "space_group": "Fm-3m", "share_of_atoms": 0.133, "formation_energy_eV_per_atom": -0.065, "structure_is_from": "Alexandria"}, {"formula": "FeRh", "space_group": "Pm-3m", "share_of_atoms": 0.067, "formation_energy_eV_per_atom": -0.235, "structure_is_from": "the Materials Project"}], "energy_above_that_mixture_meV_per_atom": 18}, "structure": {"cell": {"a": 3.599, "c": 7.33}, "sites": [["Fe", "2a", 0, 0, 0], ["Ni", "4d", 0, 0.5, 0.25], ["Rh", "2b", 0, 0, 0.5]], "relaxed_in": "r²SCAN", "before_relaxation": {"source": "a calculated one from the Alexandria database", "space_group": "I4/mmm", "cell": {"a": 3.63, "c": 7.397}, "sites": [["Fe", "2a", 0, 0, 0], ["Ni", "4d", 0, 0.5, 0.25], ["Rh", "2b", 0, 0, 0.5]]}}, "notes_on_the_results": {"notes": ["The crystal lies 20 meV per atom above another structure of this formula, one from Alexandria in space group P4/mmm. That structure has a formation energy of −0.135 eV per atom and 11.9 Å³ per atom, and is listed with 4 atoms in its primitive cell. On its own mesh of k-points, that structure's gap is zero in r²SCAN."]}, "run_times": {"relaxation_and_ground_state": ["The learned potential PET-OMat, first guess at the structure, which DFT may not use (4 atoms): 13 s on 4 vCPUs (AMD EPYC).", "r²SCAN single point, 9 runs: from 6 s (4 atoms, 200 k-points, spin-polarised) to 60 s (16 atoms, 243 k-points, spin-polarised, light settings) on 4 vCPUs (Intel Xeon), summing to 3.4 min.", "r²SCAN single point, 4 runs (spin-polarised): from 10 s (8 atoms, 512 k-points, light settings) to 24 s (16 atoms, 256 k-points, light settings) on 16 vCPUs, summing to 72 s.", "r²SCAN relaxation (4 atoms, 800 k-points, spin-polarised, 5 steps): 12 s on 4 vCPUs (Intel Xeon).", "r²SCAN relaxation, 3 runs (spin-polarised): from 11 s (8 atoms, 384 k-points, 6 steps) to 25 s (8 atoms, 400 k-points, 5 steps) on 16 vCPUs (Intel Xeon), summing to 53 s.", "r²SCAN single point with band energies (4 atoms, 4,500 k-points, bands at 392 k-points, spin-polarised): 10 s on 16 vCPUs (AMD EPYC).", "Together these used 51 vCPU-minutes."]}}